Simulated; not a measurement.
{"formula": "Ca2TeO5", "space_group": "C2/c", "property": "effective masses", "method": {"name": "r²SCAN without spin–orbit coupling or phonons, as the bare bands' conductivity masses, averaged over each edge's carriers at 300 K", "program": "The DFT code and BoltzTraP2 26.3.1", "known_error": "In our tests against HSE06 with spin–orbit coupling, r²SCAN's mean masses were 8% off for the electrons of 12 semiconductors and 13% off for the holes of nine, which were mostly too light."}, "notes": ["A carrier's mass is the harmonic mean over directions.", "The distance to the next band is the least at one k-point, among the states within 0.1 eV of the edge.", "Coordinates of k are in the reciprocal axes of the conventional cell.", "The remaining notes are on the crystal's structure and ground state.", "The gap in r²SCAN is typically 20 to 30% too narrow, by our tests."], "structure": {"cell": {"a": 11.067, "b": 5.427, "c": 7.504, "beta": 109.69}, "sites": [["Ca", "8f", 0.173, 0.4729, 0.3352], ["Te", "4a", 0, 0, 0], ["O", "4e", 0, 0.1249, 0.25], ["O", "8f", 0.1311, 0.2331, 0.0279], ["O", "8f", 0.1338, 0.2392, 0.6007]], "relaxed_in": "r²SCAN", "starting_structure": "a calculated one from the Alexandria database"}, "values": {"electron_mass_mₑ": 0.58, "electron_masses_by_direction_mₑ": {"at 20° from [10−1]": 0.5, "along b": 0.58, "at 2° from [101]": 0.68}, "electron_density_of_states_mass_mₑ": 0.57, "effective_density_of_conduction_states_at_300_K_per_cm3": 1.1e+19, "conduction_bottom_at": "Γ", "distance_to_the_next_conduction_band_eV": 1.45, "hole_mass_mₑ": 1.8, "hole_masses_by_direction_mₑ": {"along b": 1.0, "at 6° from the normal to the bc plane": 1.8, "at 6° from c": 9.6}, "hole_density_of_states_mass_mₑ": 2.4, "effective_density_of_valence_states_at_300_K_per_cm3": 9.6e+19, "valence_top_at": "zone-boundary point k = (1, 0, 0)", "distance_to_the_next_valence_band_eV": 0.0}, "ground_state": {"method": "r²SCAN", "program": "dft", "energy_above_hull_meV_per_atom": 8, "magnetic_order": "none"}, "notes_on_the_results": {"notes": ["The remaining notes are on the crystal's structure and ground state.", "Another structure of this formula, one built by analogy with a form of Ca₂UO₅, in space group P2_1/c, lies 6 meV per atom below the crystal."]}, "run_times": {"this_property": ["r²SCAN single point with band energies, 5 runs (16 atoms, 50 k-points): from 10 s (bands at 72 k-points) to 14 s (bands at 320 k-points) on 16 vCPUs, summing to 57 s.", "BoltzTraP2, band interpolation and Boltzmann transport (16 atoms, 3 bands, 544 irreducible k-points): 6 s on 4 vCPUs (AMD EPYC).", "Together these used 16 vCPU-minutes."]}}